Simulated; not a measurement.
{"formula": "HgBeTe2", "space_group": "Pna2_1", "property": "lattice thermal conductivity", "of": {"temperature_K": 300}, "method": {"name": "the phonons' Boltzmann equation with three-phonon, four-phonon and isotope scattering, and wave-like tunnelling between branches, on forces from r²SCAN+rVV10", "program": "The DFT code, phono3py 4.13 and FourPhonon 1.3, with our own scripts for the force constants", "known_error": "In our test of r²SCAN near 300 K on 44 crystals that are bonded in three dimensions, it lay typically 13% above single crystals' measured values and 50% above polycrystals', and one in ten was off by a factor of 2."}, "notes": ["Hg and Be are ordered here on sites with like surroundings, over which a real sample may mix them at random. The conductivity is the ordered model's. Scattering by disorder is left out, so the disordered alloy's may be several times lower, above all where it mixes unlike masses.", "The conductivity is a mean over directions, for the perfect lattice as it is at 0 K, whether or not that survives to this temperature.", "The force constants were fitted to the forces in 86 randomly displaced supercells, with Born charges found by perturbation theory with r²SCAN.", "The strongest bonds set the cubic forces' share, which says little of a loosely held atom.", "The carriers' medians are weighted by the heat that each mode carries, and that of the free path needn't be the product of the other two. These medians follow whichever modes still carry the heat, so more scattering can raise them.", "Branches are counted from the lowest at each wavevector.", "The phonons' mesh has 441 wavevectors, and a listed mode's share of the heat is that of all its equivalent wavevectors together. The modes nearest Γ also stand for the longer waves that the mesh misses, so their shares, and those of the lowest frequencies, depend on the mesh. The four-phonon rates are sampled at random, so the lifetime and share of a mode that is scattered mostly that way can be far off.", "Tunnelling between branches is in the conductivity, and is left out of the shares of the heat and of the medians.", "An element's sites are numbered in the order in which the structure lists them.", "Wavevectors q are in the reciprocal axes of the conventional cell.", "The values leave out spin–orbit coupling.", "The remaining notes are on the crystal's structure and ground state.", "The gap in r²SCAN+rVV10 is typically 20 to 30% too narrow, by our tests.", "With spin–orbit coupling a gap in r²SCAN+rVV10 is usually too narrow, so it needn't be nearer the real one than the gap without."], "values": {"conductivity_W_per_m_K": 1.5, "conductivity_by_axis_W_per_m_K": {"a": 1.3, "b": 1.5, "c": 1.6}, "isotopically_pure_conductivity_W_per_m_K": 1.5, "conductivity_in_100_nm_grains_W_per_m_K": 0.75, "conductivity_by_axis_within_one_100_nm_grain_W_per_m_K": {"a": 0.64, "b": 0.82, "c": 0.8}, "frequency_below_which_heat_is_carried_in_100_nm_grains_cm-1": {"50%": 26, "90%": 102}, "percent_of_heat_by_the_lowest_three_branches_in_100_nm_grains": 56, "lattice_thermal_diffusivity_mm2_per_s": 1.1, "isochoric_heat_capacity_MJ_per_m3_K": 1.36, "heat_carriers": {"median_free_path_nm": 130, "median_speed_km_per_s": 1.6, "median_lifetime_ps": 63, "percent_of_heat_capacity_that_carries_half_the_heat": 0.21}, "frequency_below_which_heat_is_carried_cm-1": {"50%": 19, "90%": 70}, "percent_of_heat_by_frequency_cm-1": {"0 to 20": 55, "20 to 40": 29, "40 to 60": 6, "60 to 80": 1, "80 to 100": 4, "100 to 120": 2, "over 120": 3}, "percent_of_heat_by_branch": {"1": 36, "2": 28, "3": 14, "4": 1, "5": 1, "6": 1, "7 to 48": 19}, "modes_that_carry_the_most_heat": [{"branch": 1, "at": "q = (0, 0, 1/9)", "equivalent_wavevectors": 2, "frequency_cm-1": 9, "speed_km_per_s": 1.6, "lifetime_ps": 410, "percent_of_heat": 5.0}, {"branch": 2, "at": "q = (0, 0, 1/9)", "equivalent_wavevectors": 2, "frequency_cm-1": 9, "speed_km_per_s": 1.6, "lifetime_ps": 400, "percent_of_heat": 4.9}, {"branch": 3, "at": "q = (1/7, 0, 0)", "equivalent_wavevectors": 2, "frequency_cm-1": 21, "speed_km_per_s": 2.9, "lifetime_ps": 87, "percent_of_heat": 4.9}, {"branch": 1, "at": "q = (0, 1/7, 1/9)", "equivalent_wavevectors": 4, "frequency_cm-1": 13, "speed_km_per_s": 1.6, "lifetime_ps": 200, "percent_of_heat": 4.7}, {"branch": 1, "at": "q = (0, 1/7, 0)", "equivalent_wavevectors": 2, "frequency_cm-1": 9, "speed_km_per_s": 1.6, "lifetime_ps": 310, "percent_of_heat": 4.4}, {"branch": 2, "at": "q = (0, 1/7, 0)", "equivalent_wavevectors": 2, "frequency_cm-1": 10, "speed_km_per_s": 1.7, "lifetime_ps": 220, "percent_of_heat": 3.5}, {"branch": 1, "at": "q = (1/7, 0, 0)", "equivalent_wavevectors": 2, "frequency_cm-1": 11, "speed_km_per_s": 1.6, "lifetime_ps": 200, "percent_of_heat": 3.5}, {"branch": 3, "at": "q = (0, 1/7, 0)", "equivalent_wavevectors": 2, "frequency_cm-1": 19, "speed_km_per_s": 3.3, "lifetime_ps": 60, "percent_of_heat": 3.5}], "heat_capacity_weighted_anharmonic_linewidth_percent_of_frequency": 2.2, "cubic_forces_at_classical_thermal_displacements_percent_of_harmonic": 22, "four_phonon_percent_of_heat_carrying_phonons_scattering": 20, "tunnelling_percent_of_conductivity": 6}, "structure": {"cell": {"a": 7.326, "b": 8.576, "c": 7.052}, "sites": [["Hg", "4a", 0.0863, 0.1244, 0], ["Be", "4a", 0.0735, 0.6259, 0.0058], ["Te", "4a", 0.0599, 0.6013, 0.6588], ["Te", "4a", 0.1067, 0.1481, 0.6034]], "relaxed_in": "r²SCAN+rVV10", "starting_structure": "a calculated one from the Alexandria database"}, "ground_state": {"method": "r²SCAN+rVV10", "program": "dft", "energy_above_hull_meV_per_atom": 14, "magnetic_order": "none"}, "notes_on_the_results": {"notes": ["The conductivity would be 35% higher without four-phonon scattering, and 1% lower in the relaxation-time approximation.", "Our own correction for the longest sound waves, which phono3py's mesh samples poorly, gives 21% of the conductivity.", "The grains' walls are taken to scatter every phonon. The conductivity in grains includes 0.09 W/(m K) of tunnelling, which was calculated again with the walls' scattering added to the modes' widths. The values by axis within one grain include tunnelling.", "Tunnelling isn't calculated again for the mean values without four-phonon scattering and with one isotope of each element, but is held at 0.09 W/(m K).", "By the fitted force constants, the lowest optical mode at Γ is 28 cm⁻¹, with 71% of its kinetic energy on Hg and 29% on Te (21% on Te2); and the lowest mode of the waves that double the cell, at q = (1/2, 0, 0), is 25 cm⁻¹, with 66% of its kinetic energy on Hg and 33% on Te (17% on Te2 and 16% on Te1). Under 40 cm⁻¹ the fit can be off by tens of cm⁻¹, and can hide a weak instability. A mode can be low because its atoms are heavy, so these shares needn't show which atom is held most loosely.", "A separate calculation of its harmonic spectrum, by frozen waves, found no imaginary mode at its own wavevectors."]}, "run_times": {"this_property": ["Drawing of randomly displaced supercells: 2 s on 4 vCPUs (AMD EPYC).", "r²SCAN+rVV10 single point, 90 runs: from 8 s (64 atoms, 4 k-points) to 60 s (80 atoms, 12 k-points) on 16 vCPUs (AMD EPYC), summing to 30 min.", "r²SCAN DFPT permittivity and Born charges with their ground state (16 atoms, 54 k-points, further k-points of its own for the field's response): 2.5 min on 16 vCPUs (AMD EPYC).", "phono3py and FourPhonon, phonon Boltzmann transport with three-phonon scattering and randomly sampled four-phonon processes, after a fit of force constants to given forces (16 atoms, 441 three-phonon q-points): 3.2 min on 16 vCPUs (AMD EPYC).", "Together these used 9.6 vCPU-hours."]}}